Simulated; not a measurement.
{"formula": "Y12Fe5C15", "space_group": "P-62m", "property": "Bader charges", "method": {"name": "r²SCAN, with Bader's analysis of the density", "program": "our DFT code", "known_error": "In our tests on over 100 crystals, our DFT code's and VASP's mean charges of an element differed by 0.01 e in the median, and by about 0.3 e at most, in perchlorates, where our DFT code's match a calculation with all the electrons."}, "notes": ["Sites are numbered by element in the order of the structure's list, and are given only where an element's atoms differ by 0.05 e or more.", "A Bader charge is not an oxidation state: in a salt it's usually smaller, and in an alloy it also counts how the atoms share the space.", "Our own script averages the atoms' charges, and gives any maximum of the density on a bond between two like atoms of a non-metal or metalloid to those atoms.", "Electrons between the atoms, as in an electride, count as an atom's unless the density has a maximum there.", "The remaining notes are on the crystal's structure and ground state.", "r²SCAN can give a metal moments that are too large, or that the real one lacks, and can choose the wrong order."], "caution": "The crystal's structure or ground state is in some doubt; see the notes after the results.", "values": {"mean_charges_e": {"Y": 1.77, "Fe": 0.27, "C": -1.5}, "charges_of_unlike_sites_e": {"Y1": 1.72, "Y2": 1.87, "Y3": 1.74, "C1": -1.78, "C2": -1.13, "C3": -1.11, "C4": -1.75}, "mean_basin_volumes_Å3": {"Y": 14.9, "Fe": 15.2, "C": 15.0}}, "structure": {"cell": {"a": 10.453, "c": 5.063}, "sites": [["Y", "3f", 0.2098, 0, 0], ["Y", "3f", 0.5678, 0, 0], ["Y", "6k", 0.1851, 0.4546, 0.5], ["Fe", "2c", "1/3", "2/3", 0], ["Fe", "3g", 0.8448, 0, 0.5], ["C", "3g", 0.1993, 0, 0.5], ["C", "3g", 0.5474, 0, 0.5], ["C", "3g", 0.6755, 0, 0.5], ["C", "6j", 0.1938, 0.4757, 0]], "relaxed_in": "r²SCAN", "starting_structure": "a calculated one from the Alexandria database"}, "ground_state": {"method": "r²SCAN", "program": "our DFT code", "energy_above_hull_meV_per_atom": 0, "magnetic_order": "antiferromagnetic"}, "notes_on_the_results": {"notes": ["The remaining notes are on the crystal's structure and ground state.", "A non-collinear magnetic order, of which none was calculated, is likely to be lower.", "In its magnetic order, a distortion shifts atoms by up to 0.03 Å, which is averaged out in the structure that is given."]}, "run_times": {"this_property": ["Our DFT code, r²SCAN single point with Bader charges (64 atoms, 180 k-points, spin-polarised): 93 min on 16 vCPUs (Intel Xeon)."]}}